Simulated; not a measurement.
{"formula": "SrCu2GaS4", "space_group": "I-42m", "property": "band gap", "method": {"name": "HSE06, without phonons or spin–orbit coupling", "program": "dft", "known_error": "In our tests HSE06 left no gap in two magnets that are measured to have one of about 1 eV or more."}, "notes": ["The calculation keeps the crystal's symmetry, so it could miss a gap that needs orbitals or charges to order, or atoms to pair."], "caution": "The crystal's structure or ground state is in some doubt; see the notes after the results.", "values": {"band_gap_eV": 0.0, "sizes_of_the_largest_moments_within_atomic_spheres_μB": {"Cu": 0.22}}, "structure": {"cell": {"a": 6.376, "c": 7.788}, "sites": [["Sr", "2a", 0, 0, 0], ["Cu", "4d", 0, 0.5, 0.25], ["Ga", "2b", 0, 0, 0.5], ["S", "8i", 0.2035, 0.2035, 0.3276]], "relaxed_in": "r²SCAN", "starting_structure": "a calculated one from the Alexandria database"}, "ground_state": {"method": "r²SCAN", "program": "dft", "energy_above_hull_meV_per_atom": 63, "band_gap_eV": 0.0, "magnetic_order": "antiferromagnetic", "kind_of_order_is_decided_in_this_method": false}, "notes_on_the_results": {"notes": ["The remaining notes are on the crystal's structure and ground state.", "The magnetic order is undecided, since the lowest states are too close to rank with confidence. Only some starts reach its moments, and DFT often gives such a metal moments that the real one lacks, so this one's may not be real."]}, "run_times": {"this_property": ["HSE06 single point with band energies (16 atoms, 54 k-points, bands at 6 k-points, spin-polarised): 87 s on 16 vCPUs (AMD EPYC).", "PBEsol+U single point (16 atoms, 8 k-points, spin-polarised): 9 s on 4 vCPUs (AMD EPYC).", "HSE06 single point (16 atoms, 54 k-points, spin-polarised): 68 s on 16 vCPUs (AMD EPYC).", "Together these used 42 vCPU-minutes."]}}